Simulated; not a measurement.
{"formula": "Sr2YAlCr2O7", "space_group": "Ima2", "property": "electric field gradients and quadrupole couplings", "method": {"name": "r²SCAN+U (U = 1 eV on Cr)", "program": "dft", "known_error": "In our tests on 74 crystals, none a known magnet or with a U, 83 quadrupole couplings lay typically 10% from the measured ones, but small ones can be far off, and in four salts with nearly degenerate d orbitals Fe's Mössbauer splittings were mostly 1.6 to 3 times too large."}, "notes": ["The gradients are for atoms at rest. Vzz is the tensor's principal value of largest size. A coupling is the size of eQVzz/h, for the isotope's tabulated quadrupole moment Q (Stone, IAEA, INDC(NDS)-0833, 2021). A site's number counts its element's sites in the structure's order.", "The gradients are those of the magnetic state, whose order, uneven filling of the orbitals or slight distortion can give a site a gradient or an asymmetry that the structure's symmetry forbids. Where it makes a site's atoms differ, the largest is given. An NQR line leaves out the hyperfine field of that order, which would split it.", "The remaining notes are on the crystal's structure and ground state.", "In our tests on oxides, the gap in r²SCAN with a U missed measured ones by 0.5 eV on average, and was about as often too wide as too narrow.", "r²SCAN+U can choose the wrong magnetic order, or give one to a crystal that really has none."], "caution": "Some of these results are doubtful; see the notes after them.", "values": {"sites": {"Sr": {"Vzz_1e21_V_per_m2": 3.53, "asymmetry": 0.46, "isotope": "87Sr", "quadrupole_coupling_size_MHz": 26.0, "highest_NQR_line_MHz": 4.26}, "Y": {"Vzz_1e21_V_per_m2": -3.25, "asymmetry": 0.21}, "Al": {"Vzz_1e21_V_per_m2": -3.01, "asymmetry": 0.11, "Vzz_axis": "along a", "isotope": "27Al", "quadrupole_coupling_size_MHz": 10.7, "highest_NQR_line_MHz": 3.2}, "Cr": {"Vzz_1e21_V_per_m2": 3.96, "asymmetry": 0.21, "isotope": "53Cr", "quadrupole_coupling_size_MHz": 14.4, "highest_NQR_line_MHz": 7.24}, "O1": {"Vzz_1e21_V_per_m2": 3.31, "asymmetry": 0.89, "isotope": "17O", "quadrupole_coupling_size_MHz": 2.05, "highest_NQR_line_MHz": 0.551}, "O2": {"Vzz_1e21_V_per_m2": 3.8, "asymmetry": 0.28, "isotope": "17O", "quadrupole_coupling_size_MHz": 2.35, "highest_NQR_line_MHz": 0.695}, "O3": {"Vzz_1e21_V_per_m2": 3.55, "asymmetry": 0.4, "isotope": "17O", "quadrupole_coupling_size_MHz": 2.2, "highest_NQR_line_MHz": 0.64}, "O4": {"Vzz_1e21_V_per_m2": 3.26, "asymmetry": 0.37, "isotope": "17O", "quadrupole_coupling_size_MHz": 2.02, "highest_NQR_line_MHz": 0.59}}}, "structure": {"cell": {"a": 22.187, "b": 5.613, "c": 5.465}, "sites": [["Sr", "8c", 0.1547, 0.0207, 0], ["Y", "4a", 0, 0, 0.0032], ["Al", "4b", 0.25, 0.5742, 0.9751], ["Cr", "8c", 0.0702, 0.5007, 0.0073], ["O", "4b", 0.25, 0.6625, 0.66], ["O", "8c", 0.0654, 0.2253, 0.2321], ["O", "8c", 0.0694, 0.7236, 0.2848], ["O", "8c", 0.1795, 0.0558, 0.5257]], "relaxed_in": "r²SCAN+U (U = 1 eV on Cr)", "starting_structure": "a calculated one from the Materials Project"}, "ground_state": {"method": "r²SCAN+U", "program": "dft", "energy_above_hull_meV_per_atom": 50, "magnetic_order": "antiferromagnetic"}, "notes_on_the_results": {"notes": ["By Löwdin's projections, Al's p orbital along the axis of Vzz holds 0.46 electrons, and the two across it 0.42 each on average. These counts move charge from anions to cations, so they compare only between sites with like neighbours, and to about 0.03 electron. In our tests an imbalance of under 0.2 electron followed the gradient poorly.", "Where the asymmetry is near 1, Vzz's sign and axis say little.", "The remaining notes are on the crystal's structure and ground state.", "The lowest calculated mixture of competing phases rests on the fitted energy of Cr, with which that metal's compounds are usually off by 0.1 eV for each of its atoms, and seldom by over 0.3. Alloys and other metal-rich compounds of Cr are left out in r²SCAN+U, and one of them might lower the mixture."]}, "run_times": {"this_property": ["r²SCAN+U single point with electric field gradients (26 atoms, 147 k-points, spin-polarised): 62 s on 16 vCPUs (AMD EPYC).", "r²SCAN+U single point (26 atoms, 147 k-points, spin-polarised): 81 s on 16 vCPUs (AMD EPYC).", "Together these used 38 vCPU-minutes."]}}